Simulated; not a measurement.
{"formula": "TlHgCl3", "space_group": "Pnma", "property": "relaxed structure and ground state", "method": {"name": "SCAN", "program": "VASP 6.6.1", "in_general": "The crystal is relaxed with density functional theory in VASP, a plane-wave PAW code, using SCAN, a meta-GGA functional, with spin. DFT starts from a learned potential's guess (PET-MAD or PET-OMat) where that lies near the starting structure, and from the starting structure too where the guess goes far. A few collinear magnetic orders are tried wherever a moment survives, and the relaxation keeps the starting symmetry unless such an order lowers it. All this is at 0 K, for perfectly ordered crystals, without zero-point energy, spin–orbit coupling, a Hubbard U or long-range dispersion forces. VASP gives the energies, forces and stresses, and our own optimiser moves the atoms and the cell, with the stress corrected for the finite cutoff.", "caveats": ["Spin–orbit coupling, which is left out, may narrow this gap. In our tests on 202 insulators with thallium, pooled over methods from PBE and r²SCAN to hybrids and G₀W₀, it took 0.15 eV off the gap in the median, and up to 1.0."]}, "structure": {"cell": {"a": 9.265, "b": 4.381, "c": 13.898}, "sites": [["Tl", "4c", 0.0465, 0.25, 0.1629], ["Hg", "4c", 0.3296, 0.25, 0.9525], ["Cl", "4c", 0.232, 0.25, 0.7949], ["Cl", "4c", 0.3447, 0.25, 0.5165], ["Cl", "4c", 0.4494, 0.25, 0.1047]], "relaxed_in": "SCAN", "starting_structure": "a calculated one from the Materials Project", "before_relaxation": {"space_group": "Pnma", "cell": {"a": 9.248, "b": 4.37, "c": 14.073}, "sites": [["Tl", "4c", 0.048, 0.25, 0.1662], ["Hg", "4c", 0.3273, 0.25, 0.9534], ["Cl", "4c", 0.2277, 0.25, 0.7953], ["Cl", "4c", 0.3445, 0.25, 0.5162], ["Cl", "4c", 0.4571, 0.25, 0.1034]]}}, "values": {"volume_Å3_per_atom": 28.21, "density_g_per_cm3": 6.02, "formation_energy_eV_per_atom": -0.933, "band_gap_eV": 3.05, "least_direct_gap_eV": 3.06, "magnetic_order": "none"}, "notes_on_the_results": {"notes": ["Relaxed TlHgCl₃: space group Pnma, 20 atoms in the primitive cell, 28.21 Å³ per atom, 6.02 g/cm³", "Neighbours: Tl has 8 Cl at 3.12 to 3.52 Å [1 more Cl at 3.82 Å]. Hg has 6 Cl (2 at 2.37 to 2.39 and 4 at 2.86 to 3.10 Å, the nearest two 175° apart). Cl1 has 1 Hg at 2.37 Å and 4 Tl (2 at 3.44 and 2 at 3.52 Å). Cl2 has 2 Hg at 2.86 Å and 3 Tl (1 at 3.12 and 2 at 3.16 Å). Cl3 has 3 Hg (1 at 2.39 and 2 at 3.10 Å) and 1 Tl at 3.35 Å. The shortest Tl–Hg distance is 3.93 Å.", "Formation energy: −0.933 eV per atom, from hcp Tl (space group P6_3/mmc), simple cubic Hg (space group Pm-3m; SCAN puts this form 1 meV per atom lower than α-Hg) and Cl₂ molecules.", "Magnetism: no moments survive from a start with parallel spins.", "Band gap (SCAN): 3.05 eV, indirect, from a point near k = (0.25, 0, 0) to the zone-boundary point k = (0, 0, 0.5). At their nearest, the two edges' k-points lie 0.28 Å⁻¹ apart. The least direct gap is 3.06 eV, at the zone-boundary point k = (0, 0, 0.5). Spin–orbit coupling, which is left out, may narrow this gap. In our tests on 202 insulators with thallium, pooled over methods from PBE and r²SCAN to hybrids and G₀W₀, it took 0.15 eV off the gap in the median, and up to 1.0. Here k is in the reciprocal axes of the conventional cell."]}, "run_times": {"this_calculation": ["VASP, SCAN single point (20 atoms, 12 k-points, spin-polarised, light settings): 16 min on 4 vCPUs (Intel Xeon).", "The learned potential PET-OMat, finite-difference Hessian to precondition DFT's relaxation, 2 runs (20 atoms): 9 to 11 s each on 4 vCPUs (Intel Xeon).", "VASP, SCAN relaxation, 2 runs (20 atoms): 24 min (48 k-points, 6 steps) and 30 min (12 k-points, 11 steps) on 16 vCPUs (AMD EPYC).", "VASP, SCAN single point with band energies (20 atoms, 16 k-points, bands at 104 k-points): 23 min on 16 vCPUs (AMD EPYC).", "Together these used 22 vCPU-hours."]}}